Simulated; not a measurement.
{"formula": "MoIr", "space_group": "Pmma", "property": "optical response and colour of a metal", "method": {"name": "r²SCAN", "program": "dft", "known_error": "In our tests on 21 metals, its reflectance near 633 nm missed the measured one by 4 percentage points in the median, but by 19 to 28 in copper, TiN and AuAl₂, and in an earlier test by 38 in VN."}, "notes": ["The spectrum is that of independent particles, without local fields or spin–orbit coupling. The free electrons' damping isn't calculated, but taken as 0.1 eV. The transitions between bands are smeared by 0.1 eV, and their lifetimes, which would smooth peaks and dips, are left out.", "A reflectance is a flat surface's at normal incidence, and the colour is that of its mirror reflection in daylight. They and ε are means over polarisations. The film is free-standing and has that mean ε, and the sunlight is AM1.5G. The sphere is far smaller than the wavelength, and a value for a range is a mean over photon energy. The dip is the lowest clear local minimum from 390 to 750 nm, and its place is only rough.", "The lowest plasmon is taken as the first energy at which ε₁ rises through zero with an ε₂ under 2, or under 5 if that zero is sharp."], "structure": {"cell": {"a": 4.43, "b": 2.76, "c": 4.819}, "sites": [["Mo", "2e", 0.25, 0, 0.1707], ["Ir", "2f", 0.25, 0.5, 0.6756]], "relaxed_in": "r²SCAN", "starting_structure": "a measured one from the Crystallography Open Database"}, "values": {"unscreened_plasma_energy_of_free_electrons_eV": 6.99, "least_unscreened_plasma_energy_over_polarisations_eV": 6.57, "polarisation_of_plasmon_and_onset": "none, as they are those of the mean ε", "lowest_plasmon_eV": null, "interband_onset_eV": null, "reflectance_percent": {"450 nm": 62, "550 nm": 58, "633 nm": 54, "650 nm": 53}, "permittivity_at_633_nm": {"ε1": 15, "ε2": 27}, "dip_in_reflectance": {"wavelength_nm": 670, "reflectance_percent": 53}, "interband_ε2": {"0.5 eV": 32, "0.75 eV": 23, "1 eV": 24, "1.25 eV": 23, "1.5 eV": 26, "2 eV": 27, "3 eV": 37, "5 eV": 14}, "colour_CIELAB": {"L*": 80, "a*": -1, "b*": -4, "C*": 4}, "sunlight_absorbed_by_an_opaque_piece_percent": 38, "daylight_through_a_10_nm_film_percent": 12, "width_of_hyperbolic_range_eV": 0.0, "absorption_of_a_small_sphere_in_water_um2_per_um3": {"400 to 700 nm": 6.2, "700 to 1350 nm": 4.7}, "mean_interband_ε2_from_800_to_2500_nm": 25}, "ground_state": {"method": "r²SCAN", "program": "dft", "energy_above_hull_meV_per_atom": 0, "magnetic_order": "none"}, "notes_on_the_results": {"notes": ["The free electrons' plasma energy is 6.99 eV (7.1 along a, 7.3 along b and 6.6 along c). The mean ε₁ first rises through zero at 1.24 eV, but with an ε₂ of 26 that is too damped to count as a plasmon. The mean ε has no plasmon up to 24 eV.", "Up to 8 eV, the mean ε₂ of the transitions between bands has a local peak of 40 at 2.8 eV. It is already over 1 at 0.3 eV, the lowest energy that is looked at, so no onset is given.", "At 633 nm, depending on the polarisation, it reflects 56% along a, 57% along b and 48% along c, a contrast of 10 points by the unrounded values.", "The absorption of a small sphere of it in water has no strong, clear peak between 0.5 and 5 eV, but rises to 31 μm² per μm³ by 5 eV. The sphere's plasmon needs ε₁ near −3.5 and a small ε₂.", "From 2.86 eV to 3.31 eV, ε₁ is negative for one polarisation and positive for another, and that is the widest of several such stretches. But to count as hyperbolic it has to be larger in size than ε₂ in both, and no such range is 0.05 eV wide. Within that stretch it comes nearest at 3.04 eV, where ε is −5.9 + 38i along a, −2.3 + 33i along b and 6.1 + 40i along c."]}, "run_times": {"this_property": ["r²SCAN single point with independent-particle optics (4 atoms, 1,008 k-points, 39 empty bands): 22 min on 4 vCPUs (Intel Xeon)."]}}